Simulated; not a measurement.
{"material": "rock-salt MgO with 1 Be for Mg in 16 formula units, as a (001) film at 0% biaxial strain", "wanted": "its permittivity, soft modes and gap, as a capacitor's dielectric", "series": ["rock-salt MgO with 1 Be for Mg in 16 formula units, as a (001) film under biaxial strain: the strain changes", "rock-salt MgO with 1 Be for Mg in 16 formula units, as a (hkl) film at 0% biaxial strain: the film's plane changes", "rock-salt MgO with n times 1 Be for Mg, with its cations in a quasi-random order, as a (001) film at 0% biaxial strain: the share changes"], "method": "Plane-wave PAW DFT in VASP 6.6.1 (a patched build, r10), at 0 K and without spin, in a neutral periodic cell, Mg₁₅BeO₁₆. It has a cutoff of 600 eV, mostly the GW potentials, a correction for Pulay stress, and 16 k-points, moved a quarter of a step off Γ. The learned potential PET-MAD searched for distortions from 33 shaken starts, and PBEsol relaxed its lowest minimum. Each functional relaxed the atoms and the lattice itself, and went on downhill wherever a vibration at Γ was unstable, alone or with a strain, whose stiffness was taken from the learned potential. So only distortions with this cell's period were tried. The film is a bulk cell with no surfaces, which can stretch and shear out of its plane. Its strain is counted from the stress-free cell's lattice in the same functional, with the shear that its dopants' order gives it, and is positive in tension. Force constants are by central differences: along all 93 directions in PBEsol, and along the soft and polar ones (8 in r²SCAN+rVV10 and 4 in the LDA) in the others, with PBEsol's between the rest. Optical permittivities and Born charges are by perturbation theory, which VASP doesn't have for meta-GGAs. So each permittivity that is labelled r²SCAN+rVV10 has that functional's structure and forces, but PBEsol's optical part and Born charges on that structure. For fields of 1 MV/cm, the atoms are relaxed at fixed strain under the field's forces on their zero-field Born charges, with the symmetry that the field leaves. Gaps are on a finer mesh through Γ. A hybrid's is for the r²SCAN+rVV10 structure, as PBEsol's gap there plus the hybrid's change from it on a coarse mesh. The dielectric-dependent hybrid is PBE0 with its share of exact exchange set to 1 over PBEsol's mean optical permittivity there.", "definitions": "Permittivities are relative and at fixed strain, for one domain with classical ions at 0 K, and have no part from moving walls, hopping defects or carriers. a, b and c are the conventional axes of the ideal rock-salt structure, as this cell deforms them. Where it shears them, values along a, b and c are along the three perpendicular directions that lie nearest to them. A mean is a third of the trace. A numerical range is for every force constant being 0.1 eV/Å² stiffer or softer, and a permittivity is given as over a value where a direction that carries a dipole is too flat to resolve. The permittivity between two fields is the change in electric displacement over the change in field, each applied to the relaxed cell. An axis's soft mode is the lowest transverse vibration that gives at least a tenth of the ions' permittivity along it, or else the one that gives most. Where several give about a tenth, a slight change in the forces can change which that is. Even with no strain, a film's plane can split equal vibrations, and so their share. A negative frequency is an imaginary one. A polar distortion is one that allows a polarisation which the ions on their ideal sites wouldn't, and may be only a dopant's off-centring. Shifts are from the nearest ideal sites, less the anions' mean shift. Their polarisation has no part from the electrons, and includes that of the atoms that move around a dopant or vacancy, which isn't ferroelectricity. Space groups hold within 0.012 Å, and coordinations are Hoppe's effective ones. A cell's framework is the bonds of the cations on Mg's sites, up to 1.3 times each one's mean length. The cell counts as its phase while it keeps most of the ideal framework's bonds, gains few others, and keeps roughly its shape, so it may be tilted, distorted, or rebuilt around a dopant.", "known_errors": ["Against measurements, where the first method is judged by marks that were set beforehand. In these checks alone, a cell with any polar distortion counts as having a 1/ε of 0, since none of the measured crystals is ferroelectric.", "1/ε of rock-salt oxides at room temperature, in r²SCAN+rVV10, PBEsol and the LDA: 4 values are off by a mean 20%, 32% and 29%, or with signs −18%, −32% and −27% (mark 20%). That passes.", "1/ε between undoped oxides or their axes, in r²SCAN+rVV10, PBEsol and the LDA: 20 changes are off by 23%, 24% and 26% of their mean size (mark 50%); the sign is right in 20, 20 and 20 of 20 (mark 80%). That passes. Scored again afterwards, with each polar cell's own permittivity: 20 changes are off by 24%, 26% and 26% of their mean size; the sign is right in 20, 19 and 20 of 20.", "1/ε with doping or alloying, in rutile, perovskites and MgO, where Al in rutile has only a sign, in r²SCAN+rVV10, PBEsol and the LDA: 7 changes are off by 132%, 122% and 136% of their mean size (mark 50%); the sign is right in 8, 5 and 7 of 10 (mark 80%). That misses. Scored again afterwards, with each polar cell's own permittivity: 7 changes are off by 62%, 72% and 63% of their mean size; the sign is right in 8, 6 and 7 of 10.", "Anatase's soft mode under strain, with no measurement on strained rutile, in r²SCAN+rVV10, PBEsol and the LDA: 3 changes are off by 113%, 121% and 62% of their mean size (mark 50%); the sign is right in 3, 3 and 3 of 3 (mark 100%). That misses.", "The permittivity in a field has no check against measurements for such oxides.", "Undoped oxides' soft modes at room temperature, in r²SCAN+rVV10, PBEsol and the LDA: 11 values are off by a mean 17%, 27% and 15%, or with signs −14%, −27% and −9% (mark 15%). That misses.", "Lattice constants from rutile to RuO₂, IrO₂ and SnO₂, in r²SCAN+rVV10, PBEsol and the LDA: 6 changes are off by 10%, 17% and 16% of their mean size (mark 20%); the sign is right in 6, 6 and 6 of 6 (mark 100%). That passes.", "Undoped oxides' lattice constants at room temperature, in r²SCAN+rVV10, PBEsol and the LDA: 12 values are off by a mean 0.2%, 0.3% and 1.2%, or with signs −0.2%, −0.3% and −1.2% (mark 0.5%). That passes.", "Undoped oxides' optical permittivity, which for the first method is PBEsol's on its structure, in r²SCAN+rVV10, PBEsol and the LDA: 7 values are off by a mean 15%, 16% and 15%, or with signs 15%, 16% and 15% (mark 10%). That misses.", "Undoped oxides' gaps, mostly optical ones, in HSE06, the dielectric-dependent hybrid, r²SCAN+rVV10, PBEsol and the LDA: 18 values are off by a mean 8%, 6%, 29%, 42% and 40%, or with signs −2.6%, 3.0%, −29%, −42% and −40% (mark 10%); 11 changes are off by 38%, 20%, 38%, 48% and 43% of their mean size (mark 50%); the sign is right in 10, 11, 10, 9 and 10 of 11 (mark 80%). That passes.", "Measured films of about Mg₁₃Be₃O₁₆ have a permittivity of 18 (Lee and others), nearly twice MgO's, which this method misses: r²SCAN+rVV10 gives about 9.6, against MgO's 9.5.", "A finer k-mesh moved a soft mode's force constant by up to 0.1 eV/Å² in rutile, anatase and SrTiO₃, which is about 3% of a permittivity of 100, and 30% of one of 1,000. Equivalent axes can differ by as much. Four cases were repeated whole on finer meshes, which moved their gaps by under 1%.", "In the first 63 repeats in Quantum ESPRESSO, with other potentials, PBEsol's 1/ε differed by a median 3%. Soft crystals differed more: KTaO₃'s permittivity was about 330 here and 2,500 there, and BaO's 109 and 75.", "A doped cell is one arrangement, and not an average over them. So the arrangement, and the cell's shape, can decide the sign of a change, and of a trend with the share.", "The learned potential slightly favours polar forms. Of the first 135 cells that were searched again from another seed, two ended lower, by 1 and 4 meV per formula unit. "], "static_permittivity_normal_to_the_film": {"PBEsol": 10.5, "LDA": 9.96}, "static_permittivity_along_a_b_c": {"PBEsol": [10.5, 10.5, 10.5], "LDA": [9.96, 9.96, 9.96]}, "mean_static_permittivity": {"PBEsol": 10.5, "LDA": 9.96}, "principal_static_permittivities": {"PBEsol": [10.2, 10.2, 11.0], "LDA": [9.68, 9.68, 10.5]}, "optical_permittivity_along_a_b_c": {"PBEsol": [3.2, 3.2, 3.2], "LDA": [3.13, 3.13, 3.13]}, "normal to the film": {"static_permittivity's_numerical_range": {"PBEsol": [10.4, 10.6], "LDA": [9.89, 10.0]}, "permittivity_between_fields_of_±1_MV_per_cm": {"PBEsol": 10.5, "LDA": 9.95}, "polarisation_gained_in_each_field_uC_per_cm2": {"PBEsol": [0.84, 0.84], "LDA": [0.79, 0.8]}, "energy_stored_in_each_field_J_per_cm3": {"PBEsol": [0.42, 0.42], "LDA": [0.4, 0.4]}}, "soft_mode_along_a_b_c_per_cm": {"PBEsol": [374, 374, 374], "LDA": [392, 392, 392]}, "its_share_of_the_ions'_permittivity": {"PBEsol": [0.13, 0.13, 0.13], "LDA": [0.13, 0.13, 0.13]}, "the_cell's_lowest_and_highest_optical_vibration_per_cm": {"PBEsol": [193, 686]}, "gap_eV": {"PBEsol": 4.53, "LDA": 4.93, "HSE06": 6.52, "dielectric-dependent hybrid": 7.93}, "dielectric-dependent_hybrid's_share_of_exact_exchange": 0.315, "space_group": {"r²SCAN+rVV10": "R3m, with a polar distortion", "PBEsol": "R3m, with a polar distortion", "LDA": "R3m, with a polar distortion"}, "a_b_c_A": {"PBEsol": [4.197, 4.197, 4.197], "LDA": [4.146, 4.146, 4.146]}, "angles_deg": {"PBEsol": [90.2, 89.8, 90.2], "LDA": [90.2, 89.8, 90.2]}, "volume_per_formula_unit_A3": {"PBEsol": 18.48, "LDA": 17.82}, "mean_polar_shift_of_Mg_along_a_b_c_A": {"PBEsol": [0.017, -0.017, 0.017], "LDA": [0.016, -0.016, 0.016]}, "polarisation_of_the_ions'_shifts_by_formal_charges_uC_per_cm2": {"PBEsol": 11.0, "LDA": 10.5}, "as_a_film": {"normal_along_a_b_c": [0.0, 0.0, 1.0], "mean_stress_in_the_plane_GPa": {"PBEsol": 0.0, "LDA": 0.0}, "energy_over_the_stress-free_cell_meV_per_formula_unit": {"PBEsol": 0.0, "LDA": 0.0}}, "changes": {"from": "rock-salt MgO with 1 Be for Mg in 16 formula units, stress-free", "1000 over the mean static permittivity": {"PBEsol": -0.1, "LDA": 0.0, "methods_agree_on_the_sign": "too close to tell"}, "the gap, in eV": {"PBEsol": 0.0, "LDA": 0.0, "HSE06": 0.0, "dielectric-dependent hybrid": 0.0, "methods_agree_on_the_sign": "too close to tell"}}, "run_times": ["a search with the learned potential PET-MAD, 2 runs (32 atoms): 52 to 93 s each on 16 vCPUs (AMD EPYC, Intel Xeon).", "PBEsol relaxation in VASP, 4 runs (32 atoms): 74 to 150 s each on 32 vCPUs (AMD EPYC, Intel Xeon).", "PBEsol forces on displaced atoms in VASP, 11 runs (32 atoms): 276 to 643 s each on 32 vCPUs (AMD EPYC, Intel Xeon).", "r²SCAN+rVV10 relaxation in VASP, 2 runs (32 atoms): 354 s each on 32 vCPUs (AMD EPYC).", "PBEsol permittivity and Born charges by perturbation theory in VASP, 3 runs (32 atoms): 239 to 313 s each on 32 vCPUs (AMD EPYC, Intel Xeon).", "r²SCAN+rVV10 forces on displaced atoms in VASP, 9 runs (32 atoms): 211 to 506 s each on 32 vCPUs (AMD EPYC, Intel Xeon).", "r²SCAN+rVV10 relaxation under constant forces in VASP, 2 runs (32 atoms): 402 to 537 s each on 32 vCPUs (AMD EPYC, Intel Xeon).", "r²SCAN+rVV10 levels on a fine mesh in VASP (32 atoms): 146 s on 32 vCPUs (AMD EPYC).", "PBEsol relaxation under constant forces in VASP, 2 runs (32 atoms): 89 to 122 s each on 32 vCPUs (AMD EPYC).", "PBEsol levels on a fine mesh in VASP, 3 runs (32 atoms): 97 to 110 s each on 32 vCPUs (AMD EPYC).", "LDA relaxation in VASP, 2 runs (32 atoms): 99 to 139 s each on 32 vCPUs (AMD EPYC, Intel Xeon).", "LDA forces on displaced atoms in VASP, 2 runs (32 atoms): 153 to 252 s each on 32 vCPUs (Intel Xeon).", "LDA permittivity and Born charges by perturbation theory in VASP (32 atoms): 265 s on 32 vCPUs (Intel Xeon).", "LDA relaxation under constant forces in VASP, 2 runs (32 atoms): 72 to 97 s each on 32 vCPUs (AMD EPYC, Intel Xeon).", "LDA levels on a fine mesh in VASP (32 atoms): 86 s on 32 vCPUs (AMD EPYC).", "HSE06 single point in VASP, 2 runs (32 atoms): 322 to 1,023 s each on 32 vCPUs (AMD EPYC).", "dielectric-dependent hybrid single point in VASP (32 atoms): 335 s on 32 vCPUs (AMD EPYC)."]}